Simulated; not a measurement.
{"step": "Ir(hfac)(CO)2* → Ir(CO)2* + hfac*", "covered_by": "Zn*, 25 in the cell, or 15.5 a nm²", "abbreviations": {"hfac": "hexafluoroacetylacetonate, C5HO2F6"}, "face": "Ir(111)", "about": "Part of a network of reactions for the thermal atomic layer deposition of Ir on itself. The slab was cut from the crystal at rev-vdW-DF2's lattice (a = 3.859 Å), and is 11.1 Å thick, with its lowest 67% of atoms held. In rev-vdW-DF2's tests of this slab with Cl, CO and an adatom, a finer k-mesh than the energies' moved an energy of adsorption by up to 0.02 eV (1.0%), a wider cell (where the site was the same) by 0.05 eV (2.3%), and more held layers by 0.06 eV (2.9%), where the percentages are of those energies' mean size.", "method": "Plane-wave PAW DFT in our DFT code. rev-vdW-DF2 made the structures and vibrations, from starts that learned potentials proposed, and r²SCAN+rVV10, optB88-vdW and RPBE are single points on those structures. optB88-vdW is close kin to rev-vdW-DF2, so their agreement shows little. RPBE has no dispersion, so it binds large fragments too weakly, to the slab and to each other. A star marks what is adsorbed. Energies are electronic, with no zero-point energy unless they say so. PET-MAD ran with D3 dispersion. The slab is Ir150, with its lowest 100 atoms held, in a cell of 1.61 nm² by 32.5 Å, with a dipole correction. Its k-mesh is 2×2 shifted for structures and 3×3 shifted for energies, which are extrapolated from a Gaussian smearing of 0.2 eV. Each energy had a search for lower electronic states. rev-vdW-DF2's also tested for a magnet, and the other methods have spin only where it found one. In a bond or a structure the slab's atoms are marked (s) and the layer's (l), and z is from the slab's highest atom under the layer alone. Atoms count as bonded within 1.22 times the sum of their covalent radii plus 0.1 Å, and hollows of different stacking aren't told apart. Wavenumbers are with the slab held still, so by the reduced mass the stretch of a bond to one of its atoms is too low, by up to about half where that atom is much the lighter. The layer is held still too, so the stretch of a heavy atom's bond to one of its light atoms can be several times too low. The layer serves as the surface. Its atoms stay near their places in the lowest arrangement found in which all touch the slab, and none of the slab's moves by over about 1.8 Å. Each energy is taken against that layer alone. Whatever the equation names is added to the whole layer. Whether such a layer would form, or last at a process's temperature, isn't tested here. Each reactant and product is at its lowest found, in a cell of its own with the whole layer.", "the_layer_alone_in_rev-vdW-DF2": {"copies_by_their_bonds": {"Zn to 3 Ir": 25}, "contacts_of_bonding_length_between_copies": {"Zn–Zn": 75}}, "search": "The learned potential PET-MAD began 32 scans, and refined the lowest. DFT tried 2 of its lowest paths, and a lower one may exist. Moves between sites are taken to be faster than the step.", "known_errors": ["Against 15 barriers of small molecules on Ru, Rh, Ir and NiAl, derived from measurements (three are those of functionals that match molecular beams, one of them RPBE), the mean absolute error was 0.41 eV (46% of the mean size) in rev-vdW-DF2, 0.50 (55%) in r²SCAN+rVV10, 0.35 (39%) in optB88-vdW and 0.16 (18%) in RPBE. On average rev-vdW-DF2 put the 7 from the gas 0.56 eV (77%) too low, the 5 splittings on the surface 0.29 eV (31%) too low and the 3 recombinations 0.28 eV (22%) too high. In rev-vdW-DF2, 29 differences between them of over 0.2 eV (0.87 on average) were 58% off, and 86% had the right sign. So rev-vdW-DF2 missed our pass mark (0.2 eV and 25%, with differences under 50% off and 85% right in sign). RPBE met it. Trends between faces are barely tested. No measured case had a halogen, a precursor or a large ligand, or was on Mo or a silicide.", "In all 26 whole reactions that were checked against tabulated enthalpies (of metal halides, carbonyls and RuO₄), all four methods put the way from the gaseous precursor to the film too far uphill, by a mean 1.6 to 1.9 eV a molecule (47% to 57% of the mean size). Their spread doesn't show this error, and how it's shared among the steps is unknown.", "That check is of clean faces. Among spectators only two values were checked, water's binding among O on Ru and CO's barrier to burning among O on Rh (with 0.44 of a layer, against the measured 0.5), and the mean absolute error was 0.18 eV (20% of the mean size) in rev-vdW-DF2, 0.33 (37%) in r²SCAN+rVV10, 0.18 (21%) in optB88-vdW and 0.27 (30%) in RPBE. These are too few for a pass.", "A lower arrangement may exist. A fragment that is no step's reactant has seldom had such a start.", "Of 161 random states and tops on covered faces, a search twice as long from another seed found one lower by over 0.1 eV for 29 (18%), by 1.12 eV at most, and only a higher one for 25. It found one for 1 of the 2 that had none.", "In 14 random cases with no spin in the narrower cells, VASP's r²SCAN+rVV10 gave the saddles' heights over their two ends within 0.008 eV of this program's on average (1.0% of their mean size), and 0.04 eV at worst."], "outcome": "The top is a saddle that was converged on DFT's forces, with a negative curvature along its mode. DFT relaxations from its two sides gave the structures before and after it. Those could stop at 0.05 eV/Å, so either may be a shelf and no true minimum. It's the highest point of a path of several stages, not all of which DFT followed. The reactants are still whole on both sides of this saddle, so it only changes how they're bound. A further search went on from there towards the products, and its top lies 0.54 eV lower in rev-vdW-DF2, though that is no converged saddle.", "top_above_the_reactants_eV": {"covered": {"rev-vdW-DF2": 0.51, "r²SCAN+rVV10": 0.44, "optB88-vdW": 0.51, "RPBE": 0.52, "range": "0.08 eV, 16% of their mean size (0.07 eV without RPBE)"}, "clean": {"rev-vdW-DF2": 0.85, "r²SCAN+rVV10": 0.81, "optB88-vdW": 0.87, "RPBE": 0.88}}, "top_above_the_free_molecule_eV": {"covered": {"rev-vdW-DF2": -0.58, "r²SCAN+rVV10": -1.27, "optB88-vdW": -0.82, "RPBE": 1.65, "range": "2.92 eV, 270% of their mean size (0.69 eV without RPBE)", "signs": "differ, but only by RPBE's"}, "clean": {"rev-vdW-DF2": -2.0, "r²SCAN+rVV10": -2.8, "optB88-vdW": -1.97, "RPBE": 0.81}}, "rise_of_the_top_from_the_clean_face_eV": {"rev-vdW-DF2": 1.42, "r²SCAN+rVV10": 1.54, "optB88-vdW": 1.15, "RPBE": 0.84, "range": "0.70 eV, 57% of their mean size (0.39 eV without RPBE)", "signs": "agree"}, "rates": {"about": "By transition-state theory, at kT/h over the highest in free energy of the top and the two sides, with no tunnelling, diffusion or count of equivalent paths. Where two fragments meet, a constant is per site, and is to be multiplied by both coverages. The adsorbate's atoms vibrate harmonically on a rigid slab, with imaginary modes and those under 50 cm⁻¹ raised to that, which understates the entropy of what is loosely bound. They leave out the layer's own vibrations and the entropy of its arrangements. The products apart have no energy here, so no rise to them is counted.", "°C": [200, 300, 400], "forward": {"rev-vdW-DF2_zero_point_change_to_the_top_eV": -0.03, "rev-vdW-DF2_prefactor_over_the_top_at_300_°C_per_s": "4.6e+12", "log10_rate_constant_per_s": {"rev-vdW-DF2": [7.5, 8.5, 9.1], "r²SCAN+rVV10": [8.4, 9.1, 9.7], "optB88-vdW": [7.6, 8.5, 9.1], "RPBE": [7.4, 8.4, 9.0], "range": [1.0, 0.7, 0.7], "range_without_RPBE": [0.9, 0.6, 0.6]}}, "from_the_gas": {"about": "Of an ideal gas that is trapped at every collision, and then either leaves or takes this step, on 15 sites a nm².", "collisions_per_site_and_s_at_10_Pa": [3800.0, 3400.0, 3200.0], "log10_chance_per_collision": {"rev-vdW-DF2": [-0.1, -0.6, -1.2], "r²SCAN+rVV10": [0.0, 0.0, 0.0], "optB88-vdW": [0.0, 0.0, -0.1], "RPBE": [-23.2, -20.1, -17.9], "range": [23.2, 20.1, 17.9], "range_without_RPBE": [0.1, 0.6, 1.2]}}}, "in_rev-vdW-DF2": {"apart": {"Ir(hfac)(CO)2*": "Ir to 3 Zn; O to 3 Zn"}, "along_the_path": {"before": {"eV_against_the_top_on_the_structures_mesh": -0.43, "parting_Ir1–O6_Å": 2.12, "bonded": "Ir to 2 Zn; O to 1 Zn; O to 3 Zn"}, "top": {"eV_against_the_top_on_the_structures_mesh": 0.0, "parting_Ir1–O6_Å": 2.84, "bonded": "Ir to 3 Zn; O to 1 Zn; O to 3 Zn"}, "after": {"eV_against_the_top_on_the_structures_mesh": -0.67, "parting_Ir1–O6_Å": 3.73, "bonded": "Ir to 3 Zn; O to 1 Zn; O to 3 Zn"}}, "at_the_top": {"bonds_to_the_slab_Å": {"Ir1–Zn(l)": [2.65, 2.73, 2.8], "O6–Zn(l)": [1.98], "O11–Zn(l)": [2.06, 2.07, 2.09]}, "own_bonds_Å": {"Ir1–C2": 1.87, "C2–O3": 1.16, "Ir1–C4": 1.9, "C4–O5": 1.16, "O6–C7": 1.33, "C7–C8": 1.35, "Ir1–C10": 2.2, "C8–C10": 1.5, "C10–O11": 1.49, "C10–C12": 1.53, "C12–F13": 1.36, "C12–F14": 1.37, "C12–F15": 1.35, "C7–C16": 1.52, "C16–F17": 1.35, "C16–F18": 1.37, "C16–F19": 1.35}, "bader_charge_e": -1.79, "bader_charges_e": {"Ir1": 0.25, "C2": 0.98, "O3": -1.09, "C4": 0.89, "O5": -1.11, "O6": -1.15, "C7": 0.63, "C8": -0.03, "C10": 0.24, "O11": -1.08, "C12": 1.7, "F13": -0.63, "F14": -0.66, "F15": -0.63, "C16": 1.72, "F17": -0.62, "F18": -0.65, "F19": -0.63}, "work_function_eV": {"the_layer_alone": 4.69, "with_it": 5.25}, "wavenumbers_cm-1": "50i 24 32 35 38 48 51 64 80 87 91 104 109 119 151 162 197 228 240 260 291 320 334 387 395 417 429 440 460 490 496 502 517 518 545 571 621 664 679 698 731 799 814 916 995 1032 1052 1100 1115 1118 1191 1239 1329 1592 1953 2012 3099", "structure_Å": "Ir1 0.00 0.00 4.44; C2 -0.87 1.04 5.73; O3 -1.55 1.69 6.39; C4 -1.15 -1.46 4.84; O5 -1.71 -2.36 5.30; O6 2.24 -1.73 4.15; C7 2.93 -1.09 5.08; C8 2.78 0.21 5.41; H9 3.35 0.61 6.25; C10 1.88 1.13 4.65; O11 2.52 1.49 3.35; C12 1.80 2.45 5.43; F13 2.99 3.10 5.44; F14 0.89 3.32 4.90; F15 1.45 2.25 6.72; C16 3.88 -1.98 5.87; F17 3.21 -3.01 6.44; F18 4.82 -2.55 5.05; F19 4.55 -1.33 6.84; Zn(l) 1.10 0.64 2.12; Zn(l) -1.53 0.73 2.30; Zn(l) -0.18 -1.66 2.19; Zn(l) 2.65 -1.75 2.21; Zn(l) 2.57 3.20 2.18; Zn(l) 4.09 0.68 2.22"}}, "notes": ["Ir(hfac)(CO)2* is bound differently on the clean face (Ir to 3 Ir; C to 1 Ir (×4)), so the two faces' values are of unlike states.", "Ir(hfac)(CO)2* is taken as it lands from the gas, with no full bond from its Ir to the slab. A form with one may be much lower, and may be the one in which it lands on another face.", "On the clean face, the reactants are still whole on both sides of the saddle, so it only changes how they're bound.", "In RPBE the reactant lies above the free molecule at this structure, so barriers and rates from that state mean little there."], "run_times": ["a search for a fragment's layers with the learned potential PET-MAD (179 atoms): 5,122 s on 16 vCPUs (AMD EPYC).", "anneals by molecular dynamics, and relaxations with a learned potential, and not DFT (175 atoms): 144 s on one shared H100.", "relaxations with a learned potential, and not DFT (175 atoms): 4 s on one shared H100.", "rev-vdW-DF2 relaxation of a slab in our DFT code, 2 runs (175 atoms): 151 to 372 s each on 16 vCPUs (AMD EPYC, Intel Xeon).", "a run of our DFT code that needed more memory, 4 runs (175 to 194 atoms): 293 to 1,212 s each on 16 vCPUs (AMD EPYC, Intel Xeon).", "rev-vdW-DF2 single point on a slab in our DFT code, with a search for lower electronic states, 2 runs (175 atoms): 772 to 1,021 s each on 32 vCPUs (AMD EPYC).", "a search for a fragment's poses with the learned potential PET-MAD (194 atoms): 2,904 s on 16 vCPUs (AMD EPYC).", "a search for a step's saddles with the learned potential PET-MAD, 2 runs (194 atoms): 2,538 to 10,115 s each on 16 vCPUs (Intel Xeon).", "rev-vdW-DF2 search for a saddle and its ends in our DFT code, with the learned potential PET-MAD choosing the steps (194 atoms): 2,074 s on 32 vCPUs (AMD EPYC).", "r²SCAN+rVV10 single point on a slab in our DFT code, with a search for lower electronic states, 2 runs (175 to 194 atoms): 1,300 to 2,461 s each on 16 vCPUs (Intel Xeon).", "optB88-vdW single point on a slab in our DFT code, with a search for lower electronic states, 2 runs (175 to 194 atoms): 674 to 1,191 s each on 16 vCPUs (Intel Xeon).", "RPBE single point on a slab in our DFT code, with a search for lower electronic states, 2 runs (175 to 194 atoms): 328 to 680 s each on 16 vCPUs (Intel Xeon).", "rev-vdW-DF2 single point on a slab in our DFT code, with a search for lower electronic states (175 atoms): 173 s on 16 vCPUs (Intel Xeon).", "rev-vdW-DF2 search for a saddle and its ends in our DFT code, with the learned potential PET-MAD choosing the steps (194 atoms): 30,275 s on 16 vCPUs (Intel Xeon).", "a run of our DFT code that needed more memory (194 atoms): 1,132 s on 32 vCPUs (AMD EPYC).", "rev-vdW-DF2 single point on a slab in our DFT code, with a search for lower electronic states (194 atoms): 823 s on 60 vCPUs (AMD EPYC).", "rev-vdW-DF2 force constants of an adsorbate by finite differences in our DFT code, 4 runs (194 atoms): 4,174 to 5,701 s each on 16 vCPUs (Intel Xeon)."]}